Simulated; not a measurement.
{"formula": "Pr2O2Te", "space_group": "I4/mmm", "property": "point defect", "of": {"defect": "interstitial H"}, "method": {"name": "DD-RSH-CAM supercell at one k-point, with the atoms held where r²SCAN left them after a search in PBEsol, and corrected for its size", "program": "VASP 6.6.1, with our DFT code for the band gap and the permittivities, and pydefect 0.10.1 for the correction", "known_error": "Hydrogen's levels were 0.13 eV from measured ones on average in eight semiconductors."}, "notes": ["Charges from +1 to −1 were calculated, in a supercell of 60 atoms whose images lie 11.6 Å apart. There, at one mean-value k-point, away from Γ, VASP relaxed eleven defect structures with PBEsol, and then, with r²SCAN, the best at each charge that the defect held. A relaxation stops, often at its first step in the second functional, once it is predicted to gain under 4 meV more in the first or 8 meV in the second, and that gain is counted. One that runs out of steps may have up to 50 meV left. The size correction (after Kumagai and Oba) uses a static permittivity of 14 to 23 by axis.", "VASP then ran DD-RSH-CAM on three of the defect's structures and on the perfect cell, with the atoms held. Those are the states that were stable in r²SCAN or might become so, and the hybrid hasn't tested any other charge. The valence-band top is the perfect cell's highest level, moved by r²SCAN's step from its k-point to the true top, and the gap of 2.7 eV is DD-RSH-CAM's by our DFT code. These values leave out spin–orbit coupling, which narrows the ground state's gap by 0.12 eV. The 4f electrons of Pr are held in the core, so any band edge, level or trapping that they would bring is left out. DD-RSH-CAM's share of exact exchange falls from 100% at short range to 16% at long range, which is the inverse of the crystal's electronic permittivity, and is half way between at 0.4 Å.", "Only its likeliest places were calculated, so a lower one may have been missed. Only the nearest neighbours are listed, so longer bonds may be left out.", "In our tests on nine oxides of Zn, Cd or main-group metals, DD-RSH-CAM's gap was always wider than the measured one, by 0.7 eV on average. So this gap may be too wide, and levels may lie nearer one edge or both than is given.", "The remaining notes are on the crystal's structure and ground state.", "Pr is calculated as trivalent, with its 4f electrons held in the core, so their moment and levels are left out. Its PAW file is pslibrary's, regenerated with an added f projector that was set by agreement with VASP.", "Pr's filled 4f level can really lie above the anions' bands, and narrow the gap greatly.", "The gap in r²SCAN is usually too narrow, unless a real 4f level lies inside it.", "With spin–orbit coupling a gap in r²SCAN is usually too narrow, so it needn't be nearer the real one than the gap without.", "The ground state's values with spin–orbit coupling are our DFT code's without it, plus the changes that VASP finds in r²SCAN, since our DFT code can't add it with our PAW files that hold 4f electrons in the core."], "caution": "The crystal's structure or ground state is in some doubt; see the notes after the results.", "structure": {"cell": {"a": 4.097, "c": 13.063}, "sites": [["Pr", "4e", 0, 0, 0.3406], ["O", "4d", 0, 0.5, 0.25], ["Te", "2a", 0, 0, 0]], "relaxed_in": "r²SCAN", "starting_structure": "a measured one from the Crystallography Open Database"}, "values": {"host_band_gap_eV": 2.67, "stable_charges": [1, -1], "transition_levels": [{"charges": "+1/-1", "above_valence_band_eV": 1.08, "below_conduction_band_eV": 1.59}]}, "ground_state": {"method": "r²SCAN", "program": "our DFT code", "energy_above_hull_meV_per_atom": 0, "magnetic_order_without_4f_moments": "none"}, "notes_on_the_results": {"notes": ["As the Fermi level rises through the gap, the defect's charge goes from +1 to −1. (+1/−1) lies 1.08 eV above the valence-band top and 1.59 eV below the conduction-band bottom. It takes more than one electron at once (negative U), and there the charge 0 lies 0.50 eV higher.", "Counting from the valence-band top, the study from r²SCAN's energies, in HSE06's gap of 2.4 eV, has (+1/−1) at 0.98 eV. That puts (+1/−1) 1.38 eV below HSE06's conduction-band bottom.", "At a charge of +1, it has 1 O at 1.00 Å. At a charge of −1, it has 2 Pr at 2.07 Å.", "The remaining notes are on the crystal's structure and ground state.", "The ground state's band edges weren't searched for again with spin–orbit coupling, so its gap with that may be too wide."]}, "run_times": {"this_property": ["Our DFT code, r²SCAN DFPT permittivity and Born charges with their ground state (5 atoms, 147 k-points, 256-point k-mesh for the field's response in a reduced basis, 1,872-point k-mesh for the sum of the electric susceptibility): 1.8 min on 4 vCPUs (AMD EPYC 9R45).", "Our DFT code, RPA@r²SCAN dielectric matrix at one q-point with its ground state (5 atoms, 9 k-points, 984 empty bands, 150 eV screening cutoff): 9 s on 16 vCPUs (Intel Xeon).", "Our DFT code, DD-RSH-CAM single point (5 atoms, 147 k-points): 14 s on 16 vCPUs (AMD EPYC).", "Our DFT code, DD-RSH-CAM's screened stand-in single point with band energies (5 atoms, 147 k-points, bands at 4 k-points): 42 s on 16 vCPUs (AMD EPYC).", "Our DFT code, r²SCAN single point (5 atoms, 100 k-points): 9 s on 4 vCPUs (Intel Xeon).", "Our DFT code, HSE06 single point with band energies (5 atoms, 147 k-points, bands at 4 k-points): 44 s on 16 vCPUs (AMD EPYC).", "Our DFT code, r²SCAN single point with band energies (5 atoms, 147 k-points, bands at 4 k-points): 11 s on 4 vCPUs (Intel Xeon).", "Our DFT code, r²SCAN DFPT Γ-point phonons, permittivity and Born charges with their ground state (5 atoms, 147 k-points, 256-point k-mesh for the field's response in a reduced basis, 1,872-point k-mesh for the sum of the electric susceptibility): 3.2 min on 4 vCPUs (Intel Xeon).", "pydefect, finite-size charge corrections, 18 runs: 2 to 4 s each on 4 vCPUs (Intel Xeon), summing to 49 s.", "Its runs, timed or not, include those on the perfect crystal, and the semilocal search for the defect's structures."]}}